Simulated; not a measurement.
{"formula": "NbMn2Ga5", "space_group": "I4/mmm", "property": "magnetic ground state among collinear orders", "method": {"name": "r²SCAN", "program": "dft", "known_error": "On metals of V to Ni other than oxides and halides in our tests, it told rightly whether a magnet has a net moment or is an antiferromagnet in 82 of 96, made strong magnets' net moments 14% too large on average, and gave moments to 13 of 22 that have no magnetic order. Its competing phases and elements may have used any of our builds. Put on one zero, their energies agreed within 0.13 meV per atom in nine of ten, but about one magnetic run in fifty ended in another state."}, "notes": ["The moments are spins alone, and a site's is that within a sphere whose radius is about 0.4 of its atom's shortest bond.", "A label such as Ga2 counts that element's sites, in the structure's order.", "Moments that are too large can reverse the polarisation's sign, as they do in iron.", "In our tests r²SCAN made most magnetic metals' net moments too large, a few by over half. A weak moment can be several times too large, and even a large one may not be real."], "caution": "Some of these results are doubtful; see the notes after them.", "values": {"magnetic_order": "ferromagnetic", "kind_of_order_is_decided_in_this_method": true, "net_moment_μB_per_formula_unit": 5.69, "magnetisation_T": 0.56, "site_moments_μB": {"Nb": -0.13, "Mn": 3.09, "Ga2": -0.07}, "spin_polarisation_at_fermi_level_percent": -5, "list_of_orders": [{"order": "parallel spins", "energy_meV_per_magnetic_atom": 0}, {"order": "spins opposed in none of the Mn–Mn pairs at 2.73 Å and all at 7.74 Å", "energy_meV_per_magnetic_atom": 12.8}, {"order": "spins opposed in 1/4 of the Mn–Mn pairs at 2.73 Å and all at 7.74 Å", "energy_meV_per_magnetic_atom": 41}, {"order": "spins opposed in 1/4 of the Mn–Mn pairs at 2.73 Å and none at 7.74 Å", "energy_meV_per_magnetic_atom": 60}, {"order": "spins opposed in all of the Mn–Mn pairs at 2.73 Å and none at 7.74 Å", "energy_meV_per_magnetic_atom": 222}]}, "structure": {"cell": {"a": 3.861, "c": 15.778}, "sites": [["Nb", "2a", 0, 0, 0], ["Mn", "4e", 0, 0, 0.2453], ["Ga", "2b", 0, 0, 0.5], ["Ga", "8g", 0, 0.5, 0.1358]], "relaxed_in": "r²SCAN", "starting_structure": "a calculated one from the Alexandria database"}, "ground_state": {"method": "r²SCAN", "program": "dft", "energy_above_hull_meV_per_atom": 57}, "notes_on_the_results": {"notes": ["By their coarse meshes of k-points, the list's energies can be several meV off.", "The polarisation is averaged over about 0.1 eV, and is negative since it favours the minority spin.", "This is the lowest state found from 11 collinear starts. The list's distances and energies, per Mn, are from rougher runs with fewer k-points, on the structure relaxed from parallel spins. With the two compared states relaxed and with the full k-points, the best other state lies 5.4 meV per Mn higher. The list leaves out further states, from +71 up."]}}